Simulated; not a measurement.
{"formula": "FeMoO4Cl", "space_group": "P4/nmm", "property": "refractive index and optical absorption", "method": {"name": "r²SCAN+U by independent particles, moved to HSE06's gap, without excitons, local fields, phonons or spin–orbit coupling", "program": "dft", "known_error": "We have no test on magnets, and in our tests on 54 other crystals with direct gaps over 1.2 eV, it missed the refractive index measured below the gap by 3% on average."}, "notes": ["In a magnet one shift for all transitions is crude, and those within an ion's own shell, which colour many such crystals, are missing. Local fields would lower the index and the absorption most for light polarised perpendicular to its layers. In our tests on four layered semiconductors, that index less the one within the layers was 0.2 to 0.6 too high, so a large birefringence may be half the real one, and a small one many times too small or of the wrong sign.", "The onsets share the error of HSE06's gap. In our tests on 44 magnetic insulators of 3d metals, HSE06 missed the measured gap, mostly an edge of absorption, by 0.7 eV on average, and was usually too wide.", "The remaining notes are on the crystal's structure and ground state.", "In our tests on oxides, the gap in r²SCAN with a U missed measured ones by 0.5 eV on average, and was about as often too wide as too narrow.", "r²SCAN+U can choose the wrong magnetic order, or give one to a crystal that really has none."], "caution": "Some of these results are doubtful; see the notes after them.", "values": {"refractive_index_at_long_wavelengths": 2.04, "electronic_permittivity": 4.15, "refractive_index_at_589_nm": 2.13, "refractive_index_at_589_nm_by_polarisation": {"across c": 2.11, "along c": 2.17}, "birefringence_at_long_wavelengths": 0.042, "birefringence_at_589_nm": 0.057, "abbe_number": 14, "onset_of_direct_absorption_at_1_per_μm_eV": 3.5, "onset_above_band_gap_eV": 0.05, "onset_of_direct_absorption_at_10_per_μm_eV": 3.72, "direct_absorption_at_589_nm_per_μm": 0, "efficiency_of_an_ideal_solar_cell_0.5_μm_thick_by_direct_absorption_percent": 1.3}, "structure": {"origin_choice": 2, "cell": {"a": 6.712, "c": 5.276}, "sites": [["Fe", "2c", 0.25, 0.25, 0.2674], ["Mo", "2a", 0.75, 0.25, 0], ["O", "8i", 0.25, 0.5367, 0.1951], ["Cl", "2c", 0.25, 0.25, 0.6925]], "relaxed_in": "r²SCAN+U (U = 2.5 eV on Fe and 2.7 eV on Mo)", "starting_structure": "a measured one from the Crystallography Open Database"}, "ground_state": {"method": "r²SCAN+U", "program": "dft", "energy_above_hull_meV_per_atom": 0, "magnetic_order": "antiferromagnetic"}, "notes_on_the_results": {"notes": ["Every transition is moved up by 0.86 eV, which makes the least direct gap 3.49 eV, as in HSE06. The band gap in HSE06 is 3.44 eV, and without phonons nothing is absorbed between the two.", "The transition across r²SCAN+U's least direct gap is weak: its Kane energy 2|p|²/m is 0.10 eV, as a mean over polarisations (0.14 across c and 0.00 along c). The first transition at that point whose mean Kane energy is 1 eV or more lies 1.79 eV higher.", "Some polarisation reaches 1 per μm at 3.49 eV, and at 3.60 eV all of them do, a spread of 0.11 eV. By axis, it is first reached at 3.49 eV across c and 3.53 eV along c.", "Up to 10 eV, the mean ε₂, smoothed, has peaks of 4.1 at 4.4 eV, 4.6 at 5.9 eV, 4.4 at 7.8 eV and 4.1 at 8.8 eV.", "The order of its spins splits polarisations that the given structure makes alike, so the spread of the onsets is unsure, and the birefringence may owe something to that order."]}, "run_times": {"this_property": ["HSE06 single point with band energies (28 atoms, 16 k-points, bands at 5 k-points, spin-polarised): 88 s on 16 vCPUs (AMD EPYC).", "r²SCAN+U single point with independent-particle optics, 2 runs (28 atoms, 96 k-points, spin-polarised): 29 s (1 k-point for the optics, 88 empty bands) and 18 min (136 empty bands) on 16 vCPUs (AMD EPYC).", "Together these used 5.4 vCPU-hours."]}}